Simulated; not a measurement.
{"material": "amorphous Ta₇₉Nb₂₁ oxide", "family": "optical oxide films and glasses", "design": {"base": "Ta", "second": "Nb", "second_percent": 21, "third": null, "third_percent": 0, "fourth": null, "fourth_percent": 0}, "nominal_atomic_percent": {"Nb": 6.0, "O": 71.43, "Ta": 22.57}, "method": "The learned potential PET-MAD-S 1.6 cooled 6 melts of about 98 atoms (starting temperature 3900 to 4500 K) at 86 to 99 K/ps, with its pressure corrected to DFT's, to 45% of their starting temperature, and then to 300 K in a few ps. r²SCAN+rVV10 then relaxed each glass's atoms and volume at 0 K. Springs kept the hot anions from pairing. So fast a quench leaves more disorder than a real glass has, and the composition may really crystallise or unmix. VASP then calculated the cells in r²SCAN+rVV10 at one k-point, without spin. A cell counts as relaxed if no force is over 0.15 eV/Å. A learned potential proposes how the ions follow a strain or a field, and directions in which it slides are pinned. That can leave one cell's modulus a fifth too high. The moduli are Voigt's averages, an upper bound. Neighbours are counted within 1.32 times the cation's usual distance to its three nearest anions, and their means are over the cations. The mean bond length averages each kind of bond's median. The formation energy is from the elements' crystals and molecules, whose runs had their own cutoff and k-meshes, with no correction. The electrons' responses are plain r²SCAN's. The spectrum is of independent electrons on a finer mesh, with the empty bands raised by HSE06's shift. Tauc's line is fitted where α is 30,000 to 200,000 per cm, and no gap is given where it ends well below the cells' lowest transitions. The index is at 633 nm, from ε∞ in a finite field, with that spectrum's dispersion.", "check_against_measurements": {"summary": "Against measurements on dense films and bulk glasses of oxides and oxynitrides, this method's mean error, and its root-mean-square error in a change, were: density 1% low and 5% (45 cases); Young's modulus 18% low and 21% (29 cases); index 1% high and 3% (34 cases); dielectric constant κ 3% low and 37% (76 cases); Tauc gap 13% low and 23% (31 cases, and 1 with no value). Over amorphous materials of all sorts, they were 1% high and 2% for 50 bond lengths, and 1% high and 13% for 53 coordination numbers. No formation energy or thermal conductivity was compared.", "properties": {"density": {"bar": "met", "least_change_taken_as_resolved": "12%"}, "Young's modulus": {"bar": "missed, with an error in a change of 21% (23% among films), against a bar of 11% and 64% for predicting no change", "least_change_taken_as_resolved": "26%"}, "refractive index": {"bar": "missed, with an error in a change of 4.1% among films, against a bar of 3.5% and 19% for predicting no change", "least_change_taken_as_resolved": "7%"}, "dielectric constant κ": {"bar": "missed, with an error in a change of 37% (45% among films), against a bar of 15% and 90% for predicting no change", "least_change_taken_as_resolved": "57%"}, "Tauc gap": {"bar": "missed, with an error in a change of 23%, against a bar of 9% and 39% for predicting no change", "least_change_taken_as_resolved": "26%"}, "mean bond length": {"bar": "missed, with an error in a change of 2.7% among films, against a bar of 2% and 22% for predicting no change", "least_change_taken_as_resolved": "4%"}, "mean coordination number": {"bar": "missed, with an error in a change of 13% (15% among films), against a bar of 10% and 69% for predicting no change", "least_change_taken_as_resolved": "17%"}}}, "density_g_per_cm3": {"mean": 6.627, "standard_error": 0.088, "cells": 6}, "youngs_modulus_gpa": {"mean": 89.496, "standard_error": 3.976, "cells": 6}, "refractive_index": {"mean": 2.11, "standard_error": 0.018, "cells": 4}, "static_dielectric_constant": {"mean": 19.688, "standard_error": 0.584, "cells": 4}, "tauc_gap_ev": {"mean": 4.507, "standard_error": 0.023, "cells": 4}, "mean_coordination": {"mean": 5.56, "standard_error": 0.06, "cells": 6}, "mean_bond_length_angstrom": {"mean": 1.951, "standard_error": 0.007, "cells": 6}, "formation_energy_ev_per_atom": {"mean": -2.991, "standard_error": 0.004, "cells": 6}, "reuss_lower_bound_on_youngs_modulus_gpa": 80.987, "neighbours": {"Nb": {"O": {"number": 5.486, "median_distance_angstrom": 1.951}}, "O": {"Nb": {"number": 0.457, "median_distance_angstrom": 1.951}, "Ta": {"number": 1.767, "median_distance_angstrom": 1.951}}, "Ta": {"O": {"number": 5.579, "median_distance_angstrom": 1.951}}}, "spectrum": {"note": "Near and below the gap it includes the defect states that so fast a quench leaves.", "photon_energy_ev": [3.5, 4.0, 4.5, 5.0, 5.5, 6.0, 6.5, 7.0, 7.5], "epsilon_2": [0.0, 0.0, 0.02, 0.801, 3.038, 4.968, 5.717, 5.527, 5.057]}, "notes_on_the_results": {"remarks": ["HSE06's highest filled and lowest empty levels at Γ, which may be a defect's, lie 4.51, 4.57, 4.63, 4.69 eV apart in the cells. It puts the six levels on each side of the gap 1.06 eV further apart, on average, than r²SCAN does.", "Tauc's line is fitted to the cells' mean r²SCAN spectrum of independent electrons, raised by that much, where α is 30,000 to 200,000 cm⁻¹. α first reaches 10,000 cm⁻¹ at 4.65 eV and 100,000 cm⁻¹ at 5.10 eV.", "The cells' own indices are 2.117, 2.148, 2.112, 2.062, and those cells' mean density is 6.650 g/cm³."]}, "run_times": ["melt and quench on the learned potential PET-MAD-S 1.6 (with VASP's single points, to correct its pressure), 6 runs (98 atoms): 6,843 to 9,386 s each on 4 vCPUs (AMD EPYC).", "r²SCAN+rVV10 relaxation in VASP, 6 runs (98 atoms): 492 to 1,696 s each on 16 vCPUs (AMD EPYC, Intel Xeon).", "r²SCAN response to a field in VASP, 4 runs (98 atoms): 1,904 to 3,600 s each on 16 vCPUs (AMD EPYC, Intel Xeon).", "r²SCAN+rVV10 force constants in VASP, 4 runs (98 atoms): 598 to 902 s each on 16 vCPUs (AMD EPYC, Intel Xeon).", "r²SCAN+rVV10 elastic constants in VASP, 6 runs (98 atoms): 1,279 to 1,674 s each on 16 vCPUs (AMD EPYC, Intel Xeon).", "HSE06 levels in VASP, 4 runs (98 atoms): 301 to 375 s each on 16 vCPUs (AMD EPYC, Intel Xeon).", "r²SCAN optical spectrum in VASP, 4 runs (98 atoms): 830 to 1,154 s each on 16 vCPUs (AMD EPYC).", "r²SCAN response to a field in VASP (again, by damped steps, as the Born charges had missed their sum rule), 2 runs (98 atoms): 3,771 to 4,775 s each on 16 vCPUs (AMD EPYC, Intel Xeon)."]}